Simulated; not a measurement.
{"formula": "Ra2CeUO6", "space_group": "Fm-3m", "property": "band gap", "method": {"name": "HSE06, without phonons or spin–orbit coupling", "program": "dft", "known_error": "We have no test on such magnets, and in our tests on four magnetic dioxides of actinides HSE06 missed the measured gap by 0.3 eV on average."}, "notes": ["The least direct gap is taken within one spin.", "Spin–orbit coupling, which is left out, splits a partly filled f shell, and may change this gap markedly.", "The remaining notes are on the crystal's structure and ground state.", "Nearly all the compounds of Ra from which the hull is built are copies of like elements' compounds, so a missing competing phase is likelier than usual.", "The ground state's moments on uranium are the spins alone, without the orbital moments that spin–orbit coupling brings. The real moments on uranium, and their order, may be quite different, or they may vanish.", "r²SCAN+U can choose the wrong magnetic order, or give one to a crystal that really has none."], "structure": {"cell": {"a": 9.004}, "sites": [["Ra", "8c", 0.25, 0.25, 0.25], ["Ce", "4a", 0, 0, 0], ["U", "4b", 0.5, 0.5, 0.5], ["O", "24e", 0.261, 0, 0]], "relaxed_in": "r²SCAN+U (U = 1 eV on Ce and 1 eV on uranium)", "starting_structure": "a guess, made by putting other elements into another crystal's structure, with its cell estimated from like compounds, by learned potentials and a fit to DFT's volumes"}, "values": {"band_gap_eV": 2.67, "gap_type": "between opposite spins", "valence_top_at": "W", "conduction_bottom_at": "L", "least_direct_gap_eV": 2.72, "least_direct_gap_at": "Γ", "band_gap_with_spin_orbit_eV": null, "sizes_of_the_largest_moments_within_atomic_spheres_μB": {"Ce": 0.93, "U": 0.88}}, "ground_state": {"method": "r²SCAN+U", "program": "dft", "energy_above_hull_meV_per_atom": 0, "band_gap_eV": 1.08, "band_gap_with_spin_orbit_eV": 0.89, "magnetic_order": "ferrimagnetic"}, "notes_on_the_results": {"notes": ["The valence top is in the spin of the positive moments, and the conduction bottom in the other.", "HSE06 with spin–orbit coupling isn't set up here for magnets. The change that the coupling makes in r²SCAN+U would leave a gap of 2.48 eV, but what it does to this partly filled shell there needn't hold in HSE06."]}, "run_times": {"this_property": ["HSE06 single point, 2 runs (10 atoms, 4×4×4 k-mesh, spin-polarised): 87 s to 1.9 min each on 16 vCPUs (Intel Xeon).", "PBEsol+U single point, 2 runs (10 atoms, 16 k-points, spin-polarised): 10 to 13 s each on 4 vCPUs (Intel Xeon).", "PBEsol+U search for the lowest filling of the orbitals (10 atoms, 16 k-points, spin-polarised, light settings): 17 s on 4 vCPUs (Intel Xeon).", "Together these used 56 vCPU-minutes."]}}